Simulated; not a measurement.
{"formula": "NaAgTiCl6", "space_group": "P312", "property": "effective masses", "method": {"name": "r²SCAN+rVV10 without spin–orbit coupling or phonons, as the bare bands' conductivity masses, averaged over each edge's carriers at 300 K", "program": "The DFT code and BoltzTraP2 26.3.1"}, "notes": ["A carrier's mass is the harmonic mean over directions.", "The distance to the next band is the least at one k-point, among the states within 0.1 eV of the edge.", "Coordinates of k are in the reciprocal axes of the conventional cell.", "The remaining notes are on the crystal's structure and ground state.", "r²SCAN+rVV10 puts Cu's and Ag's filled d levels too high, so such a compound's gap is typically 1 to 2 eV too narrow, and can close."], "caution": "Some of these results are doubtful; see the notes after them.", "values": {"electron_mass_mₑ": 5.9, "electron_masses_by_direction_mₑ": {"in the ab plane": 4.5, "along c": 15}, "electron_density_of_states_mass_mₑ": 12, "effective_density_of_conduction_states_at_300_K_per_cm3": 1.1e+21, "conduction_bottom_at": "L", "distance_to_the_next_conduction_band_eV": 0.05, "hole_mass_mₑ": 3.5, "hole_masses_by_direction_mₑ": {"in the ab plane": 4.2, "along c": 2.7}, "hole_density_of_states_mass_mₑ": 5.8, "effective_density_of_valence_states_at_300_K_per_cm3": 3.5e+20, "valence_top_at": "near k = (0, 0, 0.43)", "distance_to_the_next_valence_band_eV": 0.0}, "structure": {"cell": {"a": 6.545, "c": 5.843}, "sites": [["Na", "1a", 0, 0, 0], ["Ag", "1d", "1/3", "2/3", 0.5], ["Ti", "1f", "2/3", "1/3", 0.5], ["Cl", "6l", 0.3744, 0.0401, 0.7344]], "relaxed_in": "r²SCAN+rVV10", "starting_structure": "a calculated one from the Alexandria database"}, "ground_state": {"method": "r²SCAN+rVV10", "program": "dft", "energy_above_hull_meV_per_atom": 31, "magnetic_order": "none"}, "notes_on_the_results": {"notes": ["The gap of these bands, 1.21 eV, is well under HSE06's with spin–orbit coupling, 2.26, so their edges may be other states than the real ones, or have other shapes."], "on_the_method": {"known_error": "We have no test on bands as narrow as its electrons' and holes', whose masses depend strongly on the functional, and whose real carriers often hop as small polarons."}}, "run_times": {"this_property": ["r²SCAN+rVV10 single point with band energies, 4 runs (9 atoms, 4×4×4 k-mesh): from 11 s (bands at 1 k-point) to 16 s (bands at 44 k-points) on 4 vCPUs (Intel Xeon), summing to 52 s.", "r²SCAN+rVV10 single point with band energies, 3 runs (9 atoms, 4×4×4 k-mesh): from 14 s (bands at 276 k-points) to 22 s (bands at 320 k-points) on 16 vCPUs (Intel Xeon), summing to 53 s.", "BoltzTraP2, band interpolation and Boltzmann transport (9 atoms, 5 bands, 309 irreducible k-points): 15 s on 4 vCPUs (AMD EPYC).", "Together these used 19 vCPU-minutes."]}}